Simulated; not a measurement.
{"material": "amorphous SiO₂/largely crystalline HfO₂ with an oxide layer of 75% P and 25% Po", "family": "dipole layers between amorphous silica and largely crystalline hafnia", "design": {"dopant": "P", "codopant": "Po", "share": 25}, "added_cations_1e14_per_cm2": {"P": 5.44, "Po": 1.81}, "method": "Learned potentials made this structure. NEP89 quenched the two films, and PET-MAD relaxed them, and then, with every mass set to 25 u, melted the middle of the stack at 5000 K, held it at 3200 K for 4.5 ps, cooled it to 1400 K in 9 ps and then to 100 K, and relaxed it. r²SCAN at 500 eV (PAW, Γ point, dipole correction) then relaxed it for up to 12 steps, towards 0.12 eV/Å. Atoms tagged 0 stayed where the potentials put them, and those tagged 2 moved as one body. The undoped stacks' and crystalline oxides' values were calculated beforehand in the DFT code, with the same PAW files. A threshold shift is the vacuum step of a blank, which is the same stack with a layer of HfO₂, less this stack's. In trials with P alone, no chain of bonds joined the silica to the hafnia in 3 of 16 cells. The shift of such a cell is that of two separate faces with the oxide between them, and not of a bonded gate stack.", "check_against_measurements": "This method missed its check: for six elements, differences between mean shifts were 0.32 V off, where 0.25 was allowed and predicting no change gives 0.44. That supports a large change's direction, and not its size. The other quantities are unchecked. No measured shift was compared for P. No measured shift was compared for Po.", "limits": "There is no silicon channel, gate metal or fixed charge, and the layer was put at the interface by hand. The potentials have no explicit long-range electrostatics. PET-MAD's energies favour large dipoles more than r²SCAN's do, so it probably exaggerates differences between layers. The slab's free faces can set its gap. The melt's height is fixed by an assumed volume for each oxide, which the added thickness mostly repeats.", "note": "This is one small glass. Its step scatters from glass to glass by 0.6 to 1.2 V, depending on the layer, so only the mean of many is a prediction. A state's shares are as the DFT code divides it among the atoms, and another division would give other shares.", "zero_of_the_shifts": "The blank only adds HfO₂ to HfO₂, which should shift nothing, yet its vacuum step lies 0.26 ± 0.05 V from that of the stack with no layer, for an unknown cause. So the zero of these shifts is unsure by about that much, and those from the blank were mostly more negative than the measured ones.", "threshold_shift_of_all_cells_V": {"mean": -1.216, "standard_error": 0.086, "cells": 121, "mean_from_the_stack_with_no_layer": -0.967}, "r2SCAN": {"vacuum_step_hafnia_less_silica_eV": -0.086, "slab_gap_eV": 2.57, "highest_filled_state_shares": {"Si": 0.0, "O": 0.92, "Hf": 0.08, "P": 0.0, "Po": 0.0}, "lowest_empty_state_shares": {"Si": 0.01, "O": 0.46, "Hf": 0.04, "P": 0.02, "Po": 0.48}, "threshold_shift_V": -1.333, "largest_force_left_eV_per_angstrom": 0.078, "dopants": {"P": {"effective_coordination_number": 3.89, "oxygen_bond_angstrom": 1.533, "share_of_its_oxygens_on_Si": 0.14, "share_of_its_oxygens_on_Hf": 0.59}, "Po": {"effective_coordination_number": 3.34, "oxygen_bond_angstrom": 2.048, "share_of_its_oxygens_on_Si": 0.14, "share_of_its_oxygens_on_Hf": 0.57}}, "Si_O_Si_bridges": 44, "oxygens_on_one_Si": 8, "O_O_bonds": 0}, "structure_from_the_learned_potentials": {"cell_angstrom": [10.5, 10.5, 30.0], "elements": "Si O O Si Si Si Si O O Si Si O Si O O O O O O Si O O Si O O O O Si O Si O Si O O O O O O Si O O O Si O Si O Si Si O Si O Si Si O O Si O O O O O O O Si O Si O O O O O O O O O Hf Hf Hf O O O Hf O Hf O Hf O Hf Hf Hf O O O Hf O O Hf Hf O O Hf Hf O O O Hf O O Hf O O Hf O O O O O Hf Hf O O Hf O O Hf O O Hf Hf O O O O O O O O O O O Hf O O O O O O O P P O P O Po O O O Po O O P P O O O O O O O P O", "tags": "000110000011010101110110011001011111011101001111100011011110010010101010121212222212222122112112112121211122111211212122112212222111211211211122111111111111111111111111111", "positions_angstrom": [[0.76, 0.581, 5.759], [4.452, 4.374, 7.925], [8.65, 3.185, 6.648], [3.625, 3.408, 12.043], [9.927, 5.514, 10.061], [4.683, 7.5, 6.458], [5.706, 1.906, 5.852], [0.191, 9.733, 6.466], [2.17, 0.05, 5.106], [8.631, 1.666, 6.059], [7.221, 6.721, 10.678], [4.473, 7.628, 10.227], [9.533, 9.768, 7.608], [8.05, 7.522, 13.413], [4.379, 6.017, 5.846], [0.501, 4.654, 10.9], [1.183, 1.844, 6.684], [0.263, 9.608, 11.382], [8.671, 5.954, 11.13], [7.422, 1.834, 11.765], [5.341, 3.475, 5.587], [5.581, 9.871, 9.056], [6.385, 4.51, 12.385], [3.704, 10.429, 7.362], [3.813, 7.754, 7.814], [4.64, 9.852, 11.496], [10.395, 7.094, 9.794], [9.352, 4.511, 7.252], [2.787, 3.875, 5.948], [0.668, 3.54, 12.09], [4.206, 8.718, 5.468], [7.159, 8.264, 14.492], [10.289, 9.706, 9.011], [7.236, 4.886, 13.673], [10.296, 0.347, 13.612], [6.188, 1.266, 10.931], [7.197, 1.58, 5.309], [6.848, 8.301, 10.929], [3.231, 4.356, 9.04], [6.148, 5.768, 11.387], [8.646, 0.603, 7.301], [3.709, 3.856, 10.49], [1.56, 3.396, 6.896], [2.054, 3.38, 8.441], [3.206, 7.407, 9.253], [2.187, 3.792, 12.677], [0.472, 8.663, 10.035], [4.614, 0.922, 11.117], [2.047, 8.439, 9.73], [7.62, 7.162, 7.607], [9.89, 1.242, 5.066], [4.726, 0.668, 8.392], [5.424, 8.925, 10.396], [3.807, 1.794, 12.184], [8.622, 8.436, 7.604], [10.265, 0.561, 12.009], [7.213, 6.627, 9.07], [3.96, 1.275, 9.661], [4.896, 4.03, 12.806], [9.582, 4.357, 8.848], [0.354, 4.46, 6.617], [0.282, 6.874, 13.717], [4.675, 0.869, 5.132], [4.265, 4.461, 6.301], [8.751, 0.98, 11.483], [3.661, 10.243, 5.736], [2.677, 5.878, 9.238], [8.454, 5.859, 7.023], [10.065, 3.953, 13.182], [5.608, 1.663, 7.468], [7.322, 3.427, 11.545], [6.298, 7.531, 6.72], [2.496, 4.693, 21.048], [6.626, 1.488, 24.932], [7.781, 8.045, 15.947], [5.188, 1.487, 23.406], [4.978, 9.711, 18.101], [10.443, 4.982, 23.402], [6.3, 10.236, 23.119], [9.07, 4.981, 24.87], [3.774, 6.742, 22.927], [10.438, 1.486, 23.403], [9.024, 3.421, 17.278], [5.185, 8.488, 23.412], [3.772, 10.24, 22.924], [7.773, 10.235, 24.504], [9.032, 3.226, 22.919], [2.387, 6.673, 20.824], [7.776, 6.734, 24.504], [7.776, 3.231, 24.502], [10.039, 0.603, 17.094], [8.603, 5.948, 17.828], [3.814, 8.492, 24.884], [9.031, 5.708, 13.593], [7.686, 4.076, 20.246], [9.026, 6.736, 22.92], [2.929, 10.2, 20.488], [9.712, 10.159, 20.505], [1.374, 8.487, 24.931], [8.391, 1.079, 19.643], [2.523, 6.736, 24.509], [7.943, 2.38, 21.222], [6.309, 3.235, 23.111], [6.303, 1.544, 21.443], [7.024, 10.04, 17.696], [8.136, 1.208, 17.695], [1.059, 3.234, 23.111], [6.631, 4.983, 24.932], [4.424, 5.898, 17.936], [9.276, 5.278, 15.542], [1.533, 3.146, 16.364], [2.525, 3.234, 24.505], [3.041, 7.937, 14.3], [0.837, 10.264, 19.465], [1.052, 6.736, 23.118], [2.381, 8.584, 21.362], [1.05, 10.237, 23.118], [9.531, 6.647, 20.676], [2.521, 10.238, 24.508], [9.066, 8.486, 24.874], [5.591, 5.121, 21.231], [7.67, 7.883, 17.915], [3.816, 1.487, 24.88], [3.781, 3.233, 22.923], [1.366, 3.166, 20.893], [6.301, 6.737, 23.12], [1.379, 4.984, 24.931], [10.437, 8.487, 23.404], [5.192, 4.984, 23.407], [5.709, 7.701, 18.004], [7.461, 6.525, 20.11], [0.734, 6.75, 19.747], [9.022, 10.237, 22.917], [5.971, 5.006, 18.767], [0.888, 8.081, 16.504], [6.626, 8.486, 24.934], [10.132, 1.619, 21.323], [4.841, 9.919, 20.024], [1.374, 1.49, 24.933], [8.916, 8.72, 19.204], [1.225, 9.794, 17.463], [2.473, 1.58, 20.938], [3.82, 4.985, 24.876], [9.066, 1.481, 24.877], [7.028, 1.693, 13.357], [10.094, 8.428, 21.411], [4.62, 3.537, 16.413], [0.368, 5.119, 17.381], [5.24, 2.241, 16.747], [1.47, 3.963, 17.633], [1.742, 0.362, 15.829], [9.315, 4.87, 17.022], [5.635, 1.39, 15.329], [0.222, 1.562, 15.312], [1.031, 3.188, 18.857], [6.587, 2.415, 17.457], [10.255, 4.883, 21.335], [1.541, 6.687, 15.215], [4.444, 9.186, 16.028], [2.71, 4.789, 17.854], [6.934, 0.892, 14.651], [4.319, 7.942, 15.211], [4.465, 1.17, 17.491], [2.946, 9.624, 18.364], [6.876, 9.907, 14.247], [5.584, 7.703, 14.344], [3.644, 6.864, 19.356], [0.605, 1.952, 11.653], [8.136, 1.188, 15.509], [6.623, 5.196, 20.151], [4.077, 6.666, 16.062]]}, "structure_after_r2SCAN": {"cell_angstrom": [10.5, 10.5, 30.0], "elements": "Si O O Si Si Si Si O O Si Si O Si O O O O O O Si O O Si O O O O Si O Si O Si O O O O O O Si O O O Si O Si O Si Si O Si O Si Si O O Si O O O O O O O Si O Si O O O O O O O O O Hf Hf Hf O O O Hf O Hf O Hf O Hf Hf Hf O O O Hf O O Hf Hf O O Hf Hf O O O Hf O O Hf O O Hf O O O O O Hf Hf O O Hf O O Hf O O Hf Hf O O O O O O O O O O O Hf O O O O O O O P P O P O Po O O O Po O O P P O O O O O O O P O", "tags": "000110000011010101110110011001011111011101001111100011011110010010101010121212222212222122112112112121211122111211212122112212222111211211211122111111111111111111111111111", "positions_angstrom": [[0.76, 0.581, 5.759], [4.452, 4.374, 7.925], [8.65, 3.185, 6.648], [3.644, 3.418, 12.055], [9.956, 5.51, 10.056], [4.683, 7.5, 6.458], [5.706, 1.906, 5.852], [0.191, 9.733, 6.466], [2.17, 0.05, 5.106], [8.631, 1.666, 6.059], [7.245, 6.692, 10.692], [4.48, 7.601, 10.226], [9.533, 9.768, 7.608], [8.147, 7.438, 13.418], [4.379, 6.017, 5.846], [0.557, 4.643, 10.852], [1.183, 1.844, 6.684], [0.3, 9.594, 11.38], [8.697, 5.922, 11.098], [7.448, 1.743, 11.958], [5.341, 3.475, 5.587], [5.576, 9.86, 9.058], [6.402, 4.5, 12.501], [3.704, 10.429, 7.362], [3.813, 7.754, 7.814], [4.62, 9.83, 11.486], [10.418, 7.095, 9.789], [9.352, 4.511, 7.252], [2.787, 3.875, 5.948], [0.687, 3.509, 12.031], [4.206, 8.718, 5.468], [7.213, 8.041, 14.554], [10.289, 9.705, 9.009], [7.249, 4.884, 13.792], [10.585, 0.345, 13.647], [6.261, 1.178, 11.045], [7.197, 1.58, 5.309], [6.845, 8.271, 10.946], [3.236, 4.351, 9.047], [6.212, 5.716, 11.432], [8.646, 0.603, 7.301], [3.729, 3.862, 10.497], [1.56, 3.396, 6.896], [2.054, 3.38, 8.441], [3.212, 7.398, 9.252], [2.188, 3.774, 12.668], [0.489, 8.664, 10.031], [4.666, 0.908, 11.147], [2.06, 8.444, 9.699], [7.62, 7.162, 7.607], [9.89, 1.242, 5.066], [4.726, 0.668, 8.392], [5.427, 8.904, 10.402], [3.867, 1.809, 12.199], [8.622, 8.436, 7.604], [10.37, 0.544, 12.068], [7.199, 6.633, 9.072], [4.033, 1.301, 9.685], [4.874, 4.074, 12.863], [9.582, 4.357, 8.848], [0.354, 4.46, 6.617], [0.392, 6.671, 13.831], [4.675, 0.869, 5.132], [4.265, 4.461, 6.301], [8.808, 0.944, 11.684], [3.661, 10.243, 5.736], [2.678, 5.872, 9.232], [8.454, 5.859, 7.023], [10.029, 3.904, 13.061], [5.608, 1.663, 7.468], [7.308, 3.335, 11.757], [6.298, 7.531, 6.72], [2.759, 4.145, 21.225], [6.877, 0.937, 25.089], [7.873, 7.73, 15.982], [5.439, 0.936, 23.563], [5.029, 9.244, 18.198], [10.694, 4.431, 23.559], [6.551, 9.685, 23.276], [9.322, 4.43, 25.027], [4.025, 6.191, 23.083], [10.689, 0.936, 23.56], [9.132, 3.044, 17.188], [5.436, 7.937, 23.568], [4.023, 9.689, 23.08], [8.024, 9.684, 24.661], [9.283, 2.676, 23.075], [2.697, 6.126, 21.022], [8.027, 6.184, 24.661], [8.027, 2.681, 24.659], [10.132, 0.163, 17.25], [8.657, 5.566, 17.767], [4.065, 7.941, 25.041], [9.11, 5.608, 13.693], [8.005, 3.749, 20.399], [9.277, 6.186, 23.076], [3.067, 9.678, 20.67], [9.846, 9.679, 20.66], [1.625, 7.936, 25.088], [8.658, 0.698, 19.734], [2.774, 6.186, 24.665], [8.26, 1.978, 21.338], [6.56, 2.684, 23.268], [6.738, 0.987, 21.61], [7.077, 9.601, 17.808], [8.239, 0.688, 17.843], [1.31, 2.684, 23.268], [6.882, 4.432, 25.088], [4.661, 5.417, 18.011], [9.543, 4.966, 15.553], [1.673, 2.808, 16.489], [2.776, 2.684, 24.662], [3.137, 7.529, 14.411], [1.034, 9.802, 19.715], [1.303, 6.186, 23.275], [2.582, 8.034, 21.532], [1.301, 9.687, 23.274], [9.775, 6.029, 20.889], [2.772, 9.687, 24.665], [9.317, 7.936, 25.031], [5.88, 4.695, 21.356], [7.839, 7.518, 17.964], [4.067, 0.936, 25.037], [4.032, 2.682, 23.079], [1.596, 2.66, 21.044], [6.552, 6.187, 23.277], [1.63, 4.433, 25.088], [10.688, 7.936, 23.561], [5.443, 4.433, 23.564], [5.868, 7.267, 18.075], [7.727, 6.167, 20.188], [0.98, 6.19, 19.994], [9.273, 9.686, 23.074], [6.235, 4.601, 18.89], [0.966, 7.58, 16.623], [6.877, 7.935, 25.091], [10.356, 1.099, 21.474], [4.956, 9.451, 20.113], [1.624, 0.939, 25.089], [9.246, 8.502, 19.0], [1.209, 9.244, 17.725], [2.704, 1.076, 21.098], [4.071, 4.435, 25.033], [9.317, 0.931, 25.034], [7.028, 1.492, 13.532], [10.174, 7.9, 21.507], [4.798, 3.235, 16.834], [0.44, 4.725, 17.54], [5.379, 1.881, 17.042], [1.604, 3.636, 17.768], [1.851, -0.143, 16.119], [9.44, 4.497, 17.022], [5.725, 1.183, 15.543], [0.453, 1.157, 15.594], [1.263, 2.807, 18.985], [6.731, 1.976, 17.742], [10.514, 4.27, 21.505], [1.651, 6.297, 15.279], [4.552, 8.791, 16.114], [2.79, 4.545, 17.9], [6.984, 0.648, 14.807], [4.426, 7.542, 15.304], [4.564, 0.777, 17.679], [3.012, 9.053, 18.466], [6.835, 9.675, 14.373], [5.678, 7.386, 14.393], [3.938, 6.28, 19.534], [0.653, 1.929, 11.577], [8.222, 0.831, 15.636], [6.89, 4.818, 20.262], [4.239, 6.258, 16.146]]}, "run_times": ["melt and quench of 2 cells with the learned potential PET-MAD, 64 runs (171 atoms): 2,550 to 6,141 s each on 4 vCPUs (AMD EPYC, Intel Xeon).", "r²SCAN relaxation, 126 runs (171 atoms): 370 to 3,231 s each on 16 vCPUs (AMD EPYC, Intel Xeon).", "HSE06 single point, 4 runs (171 atoms): 713 to 1,000 s each on 16 vCPUs (AMD EPYC)."]}